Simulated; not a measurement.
{"formula": "C16H12I2N4", "space_group": "P2_1/c", "property": "orbital make-up of the electronic states", "method": {"name": "r²SCAN+rVV10, with Löwdin's projections of the states", "program": "our DFT code", "known_error": "In our tests on 61 crystals, our DFT code and VASP agreed within 0.05 eV on a centre and 1 point on a share nine times in ten, but another choice of orbitals often changes a share by 10 to 60% of itself, and typically moves a centre by 0.1 eV, or by 0.3 for an early metal's d and 0.7 for a metal's p."}, "notes": ["Our DFT code projects the states on free atoms' orbitals, made orthogonal by Löwdin's method, and our own script averages over energy, so counts and shares are approximate.", "A shell's centre is the mean energy of the middle 80% of its filled states, over all its element's atoms, and its marks are the means around their 10% and 90% points. Its count includes its share of the bonds, so a formally empty shell has one too.", "Energies are from the valence-band top, and states are counted down to −12 eV. A shell may have gaps between its marks, so its centre is a mean and needn't be a level. Weight in a distant band can pull a mark far out, and the centre too.", "The shares of the highest filled and the lowest empty state are means over any states that are degenerate with them. Those within 0.3 eV can differ, since a flatter band nearby can outweigh that state.", "The rest of the states lies in shells that aren't named, such as most elements' outer s, or in no orbital, as between the atoms.", "These states are calculated without spin–orbit coupling, which would split I 5p."], "caution": "Some of these results are doubtful; see the notes after them.", "structure": {"cell": {"a": 10.03, "b": 9.406, "c": 8.608, "beta": 103.38}, "sites": [["C", "4e", 0.0084, 0.1143, 0.1043], ["C", "4e", 0.0693, 0.0045, 0.8781], ["C", "4e", 0.0778, 0.1192, 0.982], ["C", "4e", 0.2615, 0.5955, 0.8163], ["C", "4e", 0.3162, 0.6184, 0.6846], ["C", "4e", 0.3814, 0.1122, 0.3782], ["C", "4e", 0.4083, 0.519, 0.6503], ["C", "4e", 0.4412, 0.0998, 0.2491], ["H", "4e", 0.0173, 0.2032, 0.1862], ["H", "4e", 0.1383, 0.2125, 0.9699], ["H", "4e", 0.1891, 0.6707, 0.8464], ["H", "4e", 0.2884, 0.7111, 0.6094], ["H", "4e", 0.4062, 0.2023, 0.4588], ["H", "4e", 0.5132, 0.178, 0.2262], ["N", "4e", 0.2935, 0.0168, 0.4125], ["N", "4e", 0.465, 0.5497, 0.5187], ["I", "4e", 0.173, 0.0113, 0.6912]], "relaxed_in": "r²SCAN+rVV10", "starting_structure": "a measured one from the Crystallography Open Database"}, "values": {"filled_shells": {"C 2p": {"electrons_per_atom": 2.8, "centre_eV": -5.17, "lower_mark_eV": -9.9, "upper_mark_eV": -1.5}, "H 1s": {"electrons_per_atom": 0.7, "centre_eV": -6.26, "lower_mark_eV": -10.4, "upper_mark_eV": -3.4}, "N 2p": {"electrons_per_atom": 3.4, "centre_eV": -4.38, "lower_mark_eV": -9.6, "upper_mark_eV": -0.9}, "I 5p": {"electrons_per_atom": 4.9, "centre_eV": -1.66, "lower_mark_eV": -4.4, "upper_mark_eV": -0.4}}, "shares_within_0.3_eV_of_the_valence_band_top_percent": {"I 5p": 59, "C 2p": 33, "N 2p": 6, "the rest": 2}, "shares_within_0.3_eV_of_the_conduction_band_bottom_percent": {"N 2p": 62, "C 2p": 34, "I 5p": 2, "the rest": 2}, "shares_of_the_highest_filled_state_percent": {"I 5p": 64, "C 2p": 32, "N 2p": 3, "the rest": 1}, "shares_of_the_lowest_empty_state_percent": {"N 2p": 61, "C 2p": 35, "I 5p": 1, "the rest": 3}}, "ground_state": {"method": "r²SCAN+rVV10", "program": "our DFT code", "energy_above_hull_meV_per_atom": 347, "magnetic_order": "none"}, "notes_on_the_results": {"notes": ["What a shell has below the lowest energy that is counted, as in the 2s bands of N, O and F, is left out, so its count can be short. That limit may run through a band here, so the marks and centres of H 1s may depend on it.", "The remaining notes are on the crystal's structure and ground state.", "Its volume ends 9% smaller than in the measured structure from which it began. The calculation leaves out thermal and zero-point expansion.", "In our tests on crystals of molecules, so narrow a gap in r²SCAN+rVV10 was typically 25 to 40% narrower than HSE06's, which may itself be too narrow."]}, "run_times": {"this_property": ["Our DFT code, r²SCAN+rVV10 single point with density of states (68 atoms, 3×3×3 k-mesh, 252-point k-mesh for the density of states): 88 s on 16 vCPUs (AMD EPYC)."]}}